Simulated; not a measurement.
{"material": "NiSi on O-terminated diamond(111)", "family": "contacts to diamond", "design": {"semiconductor": "diamond", "face": "(111)", "contact": "NiSi", "termination": "O"}, "name": "NiSi on O-terminated diamond(111)", "semiconductor": "diamond", "semiconductor_face": "(111)", "contact": "NiSi", "contact_structure": "MnP type", "contact_space_group": "Pnma", "spin": "none, so any magnetic order is left out", "terminating_element": "O", "segregated_element": null, "method": "Periodic cells of alternating semiconductor and contact, each with two interfaces and its own orientation of the contact, which takes the strain. The learned potential PET-MAD chose each cell's endings and arrangement. Our DFT code then relaxed all but the semiconductor's middle in r²SCAN (with that build's own PAW datasets, at 540 eV). That build's own runs of the bulk crystals set its energies and levels against tables of the crystals' lattices, energies of formation and HSE06 band edges. Those tables and the comparison with measurements were made beforehand, with older builds of our DFT code. A barrier joins r²SCAN's Fermi level to the bulk's HSE06 band edges through the electrostatic potential in that middle, with spin–orbit coupling in the valence edge. It and the interface energy are means of the cell's two interfaces. The interface energy is against the bulk semiconductor and the strained contact, whose strain energy is the learned potential's, at the chemical potentials given, which are in the middle of any range that is left free, and against the pure element for any added atoms. That with no reservoir has each cell at the potentials that favour it least, of those that the two crystals allow. A relaxation has settled once its forces are under 0.12 eV/Å and the next step promises under 0.03 eV, or once they are under 0.35 eV/Å and two steps have gained under 0.03 eV.", "check_against_measurements": {"summary": "This method failed its comparison with measurements on such contacts. Against published hole barriers of 38 contacts on bare or terminated diamond, it was 0.62 eV off (root mean square), and 0.31 eV too high on average. The difference between two contacts or terminations was 0.66 eV off, which ties with the 0.67 eV of predicting none. Compounds and interface energies are unchecked. That comparison came before terminated faces were made to keep their order, and a rerun of most of those cases was no better. The calculated gap is 5.30 eV, against a measured 5.47 (as quoted by Baumann and Nemanich, Journal of Applied Physics 83, 2072, 1998). So these values are this method's, and aren't known to be a real contact's.", "properties": {}}, "notes": ["with one cell, the barrier is that of the arrangement found, and another search could give a different one", "every interface is clean and at 0 K; the search lets the outer 3 to 4 Å of each crystal mix, which for a reactive metal can take up most or all of the contact, as that may be only 11 Å thick", "the search is short and can miss the lowest arrangement, and the barriers have no image lowering or band bending", "the k-mesh is shifted to leave out the zone's centre, so states at a band's very edge aren't sampled; a negative barrier means that the Fermi level lies in the band, and its size is rough", "VASP supplied the band edges' small steps from the k-mesh to the true extrema, and the spin–orbit shift", "each face has one terminating atom for each of its outer atoms, and the search favoured arrangements that keep that layer on it under the contact"], "electron_barrier_eV": 1.89, "hole_barrier_eV": 3.41, "hse06_band_gap_eV": 5.3, "interface_energy_J_per_m2": null, "interface_energy_with_no_reservoir_J_per_m2": null, "values_are": "means over the cells", "cells_without_a_result": 0, "barrier_standard_error_eV": 0.52, "barrier_standard_error_is": "from the 0.52 eV by which such a contact's cells usually scatter", "chemical_potentials_against_the_elements_eV": {"C": 0.0, "Ni": -0.48, "Si": -0.48}, "cells": [{"contact_face": "(100)", "contact_strains_percent": [3.6, -0.5], "area_angstrom2": 38.4, "formula": "C126Ni20O14Si24", "electron_barrier_eV": 1.89, "hole_barrier_eV": 3.41, "interface_energy_J_per_m2": null, "k_mesh": [6, 6, 1], "largest_force_eV_per_angstrom": 0.241, "relaxation_settled": true, "thickest_mixed_layer_angstrom": 0.0, "contact_atoms": 44, "contact_atoms_over_3.6_angstrom_from_the_semiconductors": 36, "structure_from_the_learned_potential": {"lattice_angstrom": [[-1.259, 6.541, 0.0], [-5.035, -4.361, 0.0], [2.106, -1.097, 35.282]], "species": ["Si", "Si", "Si", "Si", "Ni", "Ni", "Ni", "Ni", "Si", "Si", "Si", "Si", "O", "O", "O", "O", "O", "O", "O", "C", "C", "C", "C", "C", "C", "C", "C", "C", "C", "C", "C", "C", "C", "C", "C", "C", "C", "C", "C", "C", "C", "C", "C", "C", "C", "C", "C", "C", "C", "C", "C", "C", "C", "C", "C", "C", "C", "C", "C", "C", "C", "C", "C", "C", "C", "C", "C", "C", "C", "C", "C", "C", "C", "C", "C", "C", "C", "C", "C", "C", "C", "C", "C", "C", "C", "C", "C", "C", "C", "C", "C", "C", "C", "C", "C", "C", "C", "C", "C", "C", "C", "C", "C", "C", "C", "C", "C", "C", "C", "C", "C", "C", "C", "C", "C", "C", "C", "C", "C", "C", "C", "C", "C", "C", "C", "C", "C", "C", "C", "C", "C", "C", "C", "C", "C", "C", "C", "C", "C", "C", "C", "C", "C", "C", "C", "O", "O", "O", "O", "O", "O", "O", "Si", "Si", "Si", "Si", "Ni", "Ni", "Ni", "Ni", "Si", "Si", "Si", "Si", "Ni", "Ni", "Ni", "Ni", "Si", "Si", "Si", "Si", "Ni", "Ni", "Ni", "Ni", "Si", "Si", "Si", "Si", "Ni", "Ni", "Ni", "Ni"], "cartesian_positions_angstrom": [[-1.938, 3.186, -14.336], [-4.592, 1.228, -14.18], [-1.335, -0.175, -13.352], [-3.795, -2.146, -13.304], [-1.266, 4.591, -12.687], [-3.413, 2.849, -12.671], [-0.986, 1.937, -12.634], [-3.542, 0.127, -12.631], [-2.62, 1.473, -11.045], [-2.735, 4.32, -10.972], [-4.996, 0.042, -10.909], [-4.961, -2.943, -10.835], [-2.503, -1.438, -9.936], [-1.279, 0.791, -9.928], [-4.994, -1.435, -9.929], [-2.539, 2.892, -9.911], [-1.266, 5.03, -9.913], [-5.065, 2.896, -9.917], [-3.786, 0.76, -9.876], [-2.502, -1.457, -8.517], [-5.051, 2.913, -8.495], [-1.268, 0.736, -8.466], [-2.522, 2.911, -8.456], [-1.256, 5.082, -8.457], [-5.028, -1.439, -8.455], [-3.781, 0.736, -8.434], [-3.784, 3.639, -7.976], [-1.258, -0.726, -7.983], [-3.763, -0.725, -7.972], [-5.036, -2.901, -7.969], [-5.041, 1.463, -7.966], [-1.26, 3.639, -7.958], [-2.521, 1.458, -7.957], [-3.778, 3.632, -6.42], [-1.259, -0.72, -6.426], [-3.776, -0.726, -6.419], [-5.041, 1.462, -6.419], [-1.258, 3.635, -6.414], [-5.039, -2.905, -6.42], [-2.516, 1.454, -6.414], [-2.518, 4.367, -5.915], [-3.778, -2.179, -5.907], [-5.037, 0.007, -5.904], [-0.004, 0.003, -5.904], [-3.776, 2.178, -5.9], [-2.518, -0.001, -5.906], [-1.259, 2.184, -5.903], [-2.521, 4.362, -4.373], [-3.778, -2.183, -4.364], [-0.002, 0.0, -4.365], [-5.037, -0.002, -4.366], [-2.522, -0.0, -4.364], [-3.778, 2.182, -4.36], [-1.262, 2.182, -4.365], [-5.036, -1.456, -3.852], [-1.263, 5.087, -3.856], [-3.781, 0.727, -3.852], [-5.039, 2.906, -3.852], [-1.262, 0.727, -3.855], [-2.52, 2.912, -3.854], [-2.518, -1.454, -3.856], [-5.036, -1.454, -2.313], [-1.259, 5.088, -2.313], [-3.777, 0.727, -2.313], [-5.036, 2.907, -2.313], [-1.259, 0.727, -2.313], [-2.518, 2.907, -2.313], [-2.518, -1.454, -2.313], [-3.777, -0.727, -1.799], [-5.036, 1.454, -1.799], [-2.518, 1.454, -1.799], [-3.777, 3.634, -1.799], [-5.036, -2.907, -1.799], [-1.259, 3.634, -1.799], [-1.259, -0.727, -1.799], [-3.777, -0.727, -0.257], [-5.036, 1.454, -0.257], [-2.518, 1.454, -0.257], [-3.777, 3.634, -0.257], [-5.036, -2.907, -0.257], [-1.259, 3.634, -0.257], [-1.259, -0.727, -0.257], [-2.518, 0.0, 0.257], [-3.777, 2.18, 0.257], [-1.259, 2.18, 0.257], [-2.518, 4.361, 0.257], [-3.777, -2.18, 0.257], [-5.036, -0.0, 0.257], [-1.259, 6.541, 0.257], [-2.518, 0.0, 1.799], [-3.777, 2.18, 1.799], [-1.259, 2.18, 1.799], [-2.518, 4.361, 1.799], [-3.777, -2.18, 1.799], [-5.036, -0.0, 1.799], [-1.259, 6.541, 1.799], [-1.259, 0.727, 2.313], [-2.518, 2.907, 2.313], [-5.036, -1.454, 2.313], [-1.259, 5.088, 2.313], [-2.518, -1.454, 2.313], [-3.777, 0.727, 2.313], [-5.036, 2.907, 2.313], [-1.263, 0.725, 3.856], [-2.516, 2.906, 3.854], [-5.033, -1.455, 3.852], [-1.257, 5.088, 3.853], [-2.518, -1.459, 3.853], [-3.771, 0.728, 3.852], [-5.036, 2.9, 3.857], [-5.031, 1.446, 4.368], [-2.518, 1.456, 4.37], [-1.259, -0.731, 4.36], [-3.775, -0.727, 4.359], [-5.037, -2.908, 4.362], [-1.257, 3.634, 4.357], [-3.776, 3.629, 4.365], [-3.778, -0.732, 5.896], [-2.513, 1.452, 5.91], [-5.032, 1.446, 5.907], [-1.253, -0.722, 5.899], [-5.037, -2.906, 5.904], [-1.268, 3.637, 5.897], [-3.773, 3.627, 5.908], [-3.774, -2.181, 6.411], [-3.776, 2.173, 6.42], [-6.285, 2.179, 6.412], [-5.038, -0.011, 6.412], [-1.262, 2.189, 6.419], [-2.518, -0.007, 6.406], [-2.518, 4.368, 6.419], [-3.779, -2.177, 7.954], [-6.288, 2.179, 7.957], [-2.516, -0.004, 7.947], [-5.034, -0.002, 7.96], [-1.275, 2.179, 7.971], [-3.779, 2.184, 7.975], [-2.517, 4.361, 7.971], [-1.256, 0.717, 8.431], [-5.047, -1.462, 8.448], [-5.037, 2.922, 8.445], [-2.517, -1.452, 8.456], [-3.768, 0.722, 8.454], [-1.246, 5.085, 8.479], [-2.538, 2.915, 8.51], [-1.249, 0.703, 9.875], [-5.031, 2.976, 9.9], [-2.52, -1.43, 9.912], [-1.221, 5.104, 9.902], [-3.75, 0.67, 9.915], [-5.057, -1.465, 9.924], [-2.54, 2.887, 9.933], [-5.106, 0.046, 10.832], [-5.068, -2.945, 10.905], [-3.557, 3.684, 10.973], [-2.419, -0.007, 11.042], [-1.495, 1.35, 12.621], [-4.038, -0.456, 12.633], [-1.614, -1.373, 12.668], [-3.77, -3.108, 12.684], [-1.23, 3.626, 13.296], [-3.699, 1.66, 13.347], [-0.442, 0.257, 14.176], [-3.091, -1.705, 14.334], [-1.967, 2.05, 15.037], [-4.542, -0.076, 15.058], [-2.181, 4.796, 15.129], [-4.685, 2.696, 15.146], [-2.386, 0.011, 16.033], [-4.927, -2.186, 16.04], [-5.543, 1.091, 16.708], [-2.997, 3.235, 16.711], [-1.562, 1.584, 17.605], [-4.093, -0.593, 17.605], [-2.621, 5.339, 17.67], [-5.126, 3.156, 17.671], [-3.676, 1.474, 18.568], [-1.187, 3.69, 18.564], [-0.539, 0.373, 19.247], [-3.034, -1.788, 19.24], [-2.0, 2.13, 20.146], [-4.536, -0.128, 20.132], [-2.216, 4.876, 20.238], [-4.677, 2.644, 20.219]]}, "structure_relaxed_in_r2scan": {"lattice_angstrom": [[-1.259, 6.541, 0.0], [-5.035, -4.361, 0.0], [2.322, -1.112, 35.278]], "species": ["Si", "Si", "Si", "Si", "Ni", "Ni", "Ni", "Ni", "Si", "Si", "Si", "Si", "O", "O", "O", "O", "O", "O", "O", "C", "C", "C", "C", "C", "C", "C", "C", "C", "C", "C", "C", "C", "C", "C", "C", "C", "C", "C", "C", "C", "C", "C", "C", "C", "C", "C", "C", "C", "C", "C", "C", "C", "C", "C", "C", "C", "C", "C", "C", "C", "C", "C", "C", "C", "C", "C", "C", "C", "C", "C", "C", "C", "C", "C", "C", "C", "C", "C", "C", "C", "C", "C", "C", "C", "C", "C", "C", "C", "C", "C", "C", "C", "C", "C", "C", "C", "C", "C", "C", "C", "C", "C", "C", "C", "C", "C", "C", "C", "C", "C", "C", "C", "C", "C", "C", "C", "C", "C", "C", "C", "C", "C", "C", "C", "C", "C", "C", "C", "C", "C", "C", "C", "C", "C", "C", "C", "C", "C", "C", "C", "C", "C", "C", "C", "C", "O", "O", "O", "O", "O", "O", "O", "Si", "Si", "Si", "Si", "Ni", "Ni", "Ni", "Ni", "Si", "Si", "Si", "Si", "Ni", "Ni", "Ni", "Ni", "Si", "Si", "Si", "Si", "Ni", "Ni", "Ni", "Ni", "Si", "Si", "Si", "Si", "Ni", "Ni", "Ni", "Ni"], "cartesian_positions_angstrom": [[-2.05, 3.218, -14.294], [-4.672, 1.176, -14.224], [-1.465, -0.14, -13.303], [-3.85, -2.144, -13.289], [-1.324, 4.699, -12.696], [-3.624, 2.735, -12.687], [-1.034, 2.0, -12.632], [-3.659, 0.065, -12.632], [-2.666, 1.453, -11.069], [-2.925, 4.268, -11.142], [-5.093, 0.044, -10.916], [-4.996, -2.956, -10.862], [-2.507, -1.446, -9.928], [-1.296, 0.77, -9.907], [-5.029, -1.447, -9.909], [-2.552, 2.886, -9.913], [-1.243, 5.052, -9.848], [-5.097, 2.905, -9.893], [-3.8, 0.738, -9.862], [-2.501, -1.468, -8.536], [-5.062, 2.909, -8.492], [-1.274, 0.727, -8.471], [-2.524, 2.901, -8.485], [-1.245, 5.082, -8.455], [-5.034, -1.448, -8.462], [-3.783, 0.735, -8.44], [-3.782, 3.629, -7.988], [-1.256, -0.732, -7.983], [-3.769, -0.73, -7.975], [-5.046, -2.906, -7.961], [-5.04, 1.457, -7.945], [-1.261, 3.633, -7.96], [-2.522, 1.453, -7.962], [-3.782, 3.636, -6.436], [-1.264, -0.73, -6.433], [-3.769, -0.732, -6.425], [-5.04, 1.456, -6.412], [-1.263, 3.627, -6.424], [-5.04, -2.906, -6.42], [-2.52, 1.456, -6.419], [-2.521, 4.357, -5.914], [-3.778, -2.182, -5.91], [-5.036, -0.006, -5.911], [-0.007, -0.0, -5.907], [-3.779, 2.184, -5.91], [-2.516, -0.0, -5.909], [-1.26, 2.18, -5.899], [-2.519, 4.357, -4.37], [-3.777, -2.178, -4.369], [-0.002, -0.002, -4.365], [-5.035, 0.0, -4.368], [-2.519, -0.001, -4.367], [-3.78, 2.181, -4.37], [-1.262, 2.178, -4.361], [-5.037, -1.454, -3.854], [-1.261, 5.084, -3.855], [-3.776, 0.727, -3.854], [-5.036, 2.909, -3.854], [-1.26, 0.725, -3.852], [-2.521, 2.904, -3.853], [-2.516, -1.455, -3.855], [-5.036, -1.454, -2.313], [-1.259, 5.088, -2.313], [-3.777, 0.727, -2.313], [-5.036, 2.907, -2.313], [-1.259, 0.727, -2.313], [-2.518, 2.907, -2.313], [-2.518, -1.454, -2.313], [-3.777, -0.727, -1.799], [-5.036, 1.454, -1.799], [-2.518, 1.454, -1.799], [-3.777, 3.634, -1.799], [-5.036, -2.907, -1.799], [-1.259, 3.634, -1.799], [-1.259, -0.727, -1.799], [-3.777, -0.727, -0.257], [-5.036, 1.454, -0.257], [-2.518, 1.454, -0.257], [-3.777, 3.634, -0.257], [-5.036, -2.907, -0.257], [-1.259, 3.634, -0.257], [-1.259, -0.727, -0.257], [-2.518, 0.0, 0.257], [-3.777, 2.18, 0.257], [-1.259, 2.18, 0.257], [-2.518, 4.361, 0.257], [-3.777, -2.18, 0.257], [-5.036, 0.0, 0.257], [-1.259, 6.541, 0.257], [-2.518, 0.0, 1.799], [-3.777, 2.18, 1.799], [-1.259, 2.18, 1.799], [-2.518, 4.361, 1.799], [-3.777, -2.18, 1.799], [-5.036, 0.0, 1.799], [-1.259, 6.541, 1.799], [-1.259, 0.727, 2.313], [-2.518, 2.907, 2.313], [-5.036, -1.454, 2.313], [-1.259, 5.088, 2.313], [-2.518, -1.454, 2.313], [-3.777, 0.727, 2.313], [-5.036, 2.907, 2.313], [-1.26, 0.728, 3.855], [-2.519, 2.906, 3.856], [-5.034, -1.454, 3.854], [-1.258, 5.087, 3.854], [-2.514, -1.457, 3.853], [-3.777, 0.729, 3.852], [-5.035, 2.911, 3.855], [-5.034, 1.456, 4.365], [-2.518, 1.453, 4.37], [-1.257, -0.727, 4.367], [-3.772, -0.726, 4.358], [-5.037, -2.907, 4.369], [-1.259, 3.632, 4.367], [-3.775, 3.633, 4.372], [-3.775, -0.726, 5.896], [-2.519, 1.454, 5.911], [-5.031, 1.451, 5.906], [-1.255, -0.731, 5.908], [-5.035, -2.904, 5.912], [-1.259, 3.635, 5.908], [-3.773, 3.636, 5.915], [-3.772, -2.173, 6.419], [-3.774, 2.181, 6.431], [-6.29, 2.176, 6.414], [-5.031, -0.004, 6.419], [-1.265, 2.185, 6.426], [-2.515, -0.004, 6.417], [-2.512, 4.359, 6.436], [-3.772, -2.176, 7.956], [-6.29, 2.178, 7.948], [-2.513, -0.003, 7.96], [-5.024, -0.005, 7.959], [-1.266, 2.182, 7.976], [-3.782, 2.186, 7.982], [-2.51, 4.363, 7.988], [-1.253, 0.717, 8.44], [-5.036, -1.463, 8.461], [-5.049, 2.917, 8.455], [-2.508, -1.45, 8.485], [-3.761, 0.724, 8.469], [-1.23, 5.086, 8.491], [-2.535, 2.919, 8.532], [-1.233, 0.715, 9.863], [-5.048, 2.947, 9.848], [-2.486, -1.435, 9.914], [-1.196, 5.085, 9.892], [-3.738, 0.676, 9.906], [-5.036, -1.464, 9.907], [-2.527, 2.903, 9.924], [-5.073, 0.044, 10.86], [-4.979, -2.954, 10.919], [-3.371, 3.723, 11.142], [-2.368, -0.004, 11.069], [-1.382, 1.387, 12.632], [-4.006, -0.545, 12.633], [-1.421, -1.285, 12.69], [-3.714, -3.243, 12.697], [-1.19, 3.598, 13.29], [-3.576, 1.594, 13.305], [-0.37, 0.276, 14.224], [-2.994, -1.763, 14.298], [-1.878, 2.028, 15.041], [-4.449, -0.099, 15.035], [-2.08, 4.778, 15.121], [-4.579, 2.653, 15.129], [-2.302, -0.017, 16.017], [-4.827, -2.186, 16.029], [-5.435, 1.066, 16.699], [-2.897, 3.227, 16.7], [-1.457, 1.545, 17.611], [-3.974, -0.626, 17.613], [-2.523, 5.337, 17.669], [-5.041, 3.147, 17.667], [-3.58, 1.456, 18.581], [-1.083, 3.656, 18.58], [-0.419, 0.358, 19.264], [-2.929, -1.834, 19.251], [-1.899, 2.104, 20.16], [-4.436, -0.131, 20.151], [-2.101, 4.854, 20.238], [-4.566, 2.621, 20.244]]}}], "notes_on_the_results": {"why_null": "Values of interface_energy_J_per_m2 and interface_energy_with_no_reservoir_J_per_m2 that aren't known to be sound are left out.", "notes": ["the search could add or remove atoms at the chemical potentials given, as if from a reservoir"]}, "run_times": ["structure search with the learned potential PET-MAD (184 atoms): 1,095 s on 16 vCPUs (Intel Xeon).", "r²SCAN relaxation of a contact's cell in our DFT code (184 atoms): 852 s on 16 vCPUs (Intel Xeon).", "r²SCAN single point of a contact's cell in our DFT code (184 atoms): 158 s on 16 vCPUs (AMD EPYC).", "r²SCAN single point of the bulk semiconductor in our DFT code (2 atoms): 3 s on 16 vCPUs (AMD EPYC).", "r²SCAN single points of the bulk references in our DFT code, 4 runs (1 to 8 atoms): 3 to 12 s each on 8 vCPUs (AMD EPYC, Intel Xeon).", "r²SCAN single points of the bulk references in our DFT code (2 atoms): 5 s on 16 vCPUs (AMD EPYC)."]}